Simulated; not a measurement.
{"formula": "Li6Si2O7", "space_group": "P-42_1m", "property": "second-order optical susceptibility", "method": {"name": "r²SCAN perturbation theory to third order, for the electrons at low frequency with the ions held", "program": "The DFT code, with our own scripts for the figures over directions", "known_error": "In our tests on 17 crystals with gaps over 1.5 eV in r²SCAN, a main entry was typically 15% from the one measured with infrared light and at worst 3 times it, in NaNO₂, and small entries were far rougher."}, "notes": ["The response has local fields but no excitons, and keeps r²SCAN's own gap, which is about 5.6 eV on its k-mesh, though a mesh can miss the band edges.", "d is half of χ⁽²⁾, in Voigt's notation with x, y and z along a, b and c. Symmetry, and Kleinman's at low frequency, gives the entries that aren't listed, and all change sign in the inverted crystal.", "A powder's d is Kurtz and Perry's root mean square over orientations, which ignores phase matching. The largest d is a size, without its sign.", "Miller's ratio is the powder's d over the cube of the mean linear susceptibility.", "The remaining notes are on the crystal's structure and ground state.", "The gap in r²SCAN is typically 20 to 30% too narrow, by our tests."], "structure": {"cell": {"a": 7.693, "c": 4.83}, "sites": [["Li", "4e", 0.1109, 0.6109, 0.1854], ["Li", "8f", 0.0827, 0.136, 0.2036], ["Si", "4e", 0.3558, 0.8558, 0.3212], ["O", "2c", 0, 0.5, 0.8157], ["O", "4e", 0.3692, 0.8692, 0.656], ["O", "8f", 0.0985, 0.1635, 0.7897]], "relaxed_in": "r²SCAN", "starting_structure": "a measured one from the Crystallography Open Database"}, "values": {"powder_d_pm_per_V": 0.08, "largest_d_with_pump_and_harmonic_polarised_alike_pm_per_V": 0.11, "light_polarised_for_that_d": "at θ = 55° from z and φ = 45° from x", "d_pm_per_V": {"d14": -0.1}, "refractive_indices_for_light_polarised": {"across c": 1.599, "along c": 1.606}, "miller_ratio_pm_per_V": 0.021}, "ground_state": {"method": "r²SCAN", "program": "dft", "energy_above_hull_meV_per_atom": 16, "magnetic_order": "none"}, "run_times": {"this_property": ["r²SCAN DFPT Raman tensors and χ⁽²⁾ with their ground state (30 atoms, 16 k-points, 45-point k-mesh for the density and further k-points of its own for the field's response): 52 s on 16 vCPUs (AMD EPYC)."]}}